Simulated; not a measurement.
{"formula": "SrAgBi", "space_group": "P6_3/mmc", "property": "orbital make-up of the electronic states", "method": {"name": "r²SCAN+rVV10, with Löwdin's projections of the states", "program": "our DFT code", "known_error": "In our tests on 61 crystals, our DFT code and VASP agreed within 0.05 eV on a centre and 1 point on a share nine times in ten, but another choice of orbitals often changes a share by 10 to 60% of itself, and typically moves a centre by 0.1 eV, or by 0.3 for an early metal's d and 0.7 for a metal's p."}, "notes": ["Our DFT code projects the states on free atoms' orbitals, made orthogonal by Löwdin's method, and our own script averages over energy, so counts and shares are approximate.", "A shell's centre is the mean energy of the middle 80% of its filled states, over all its element's atoms, and its marks are the means around their 10% and 90% points. Its count includes its share of the bonds, so a formally empty shell has one too.", "Energies are from the Fermi level, and states are counted down to −12 eV, or −17 for Bi 6s and Bi 6p. A shell may have gaps between its marks, so its centre is a mean and needn't be a level. Weight in a distant band can pull a mark far out, and the centre too.", "Densities of states are of both spins, and are converged to about 5%, except beside narrow peaks and in dips. Those at the Fermi level are averaged over about 0.1 eV, so beside a steep edge they take in its tail.", "The rest of the states lies in shells that aren't named, such as most elements' outer s, or in no orbital, as between the atoms. Most metals' empty p shells aren't projected on, so their neighbours' counts and shares take in part of that weight.", "The empty d shell of Sr is projected on for the shares, and not for the counts.", "The d shell of Sr is wide enough to take in part of the neighbours' states, so its weight at the Fermi level can be too high.", "These states are calculated without spin–orbit coupling, which would split Bi 6p."], "caution": "The crystal's structure or ground state is in some doubt; see the notes after the results.", "structure": {"cell": {"a": 4.879, "c": 8.597}, "sites": [["Sr", "2a", 0, 0, 0], ["Ag", "2c", "1/3", "2/3", 0.25], ["Bi", "2d", "1/3", "2/3", 0.75]], "relaxed_in": "r²SCAN+rVV10", "starting_structure": "a measured one from the Crystallography Open Database"}, "values": {"filled_shells": {"Ag 4d": {"electrons_per_atom": 9.9, "centre_eV": -5.44, "lower_mark_eV": -5.9, "upper_mark_eV": -4.7}, "Bi 6s": {"electrons_per_atom": 1.8, "centre_eV": -11.43, "lower_mark_eV": -11.7, "upper_mark_eV": -8.6}, "Bi 6p": {"electrons_per_atom": 4.6, "centre_eV": -2.61, "lower_mark_eV": -5.3, "upper_mark_eV": -1.3}}, "states_at_the_fermi_level_per_eV_per_atom": 0.01, "mean_states_per_eV_per_atom_in_ranges_from_the_fermi_level": {"−1.5 to 0 eV": 0.26, "−0.3 to 0 eV": 0.01, "0 to 0.3 eV": 0.041, "0 to 1.5 eV": 0.45}, "shares_at_the_fermi_level_percent": {"Bi 6p": 41, "Sr 4d": 26, "Ag 4d": 7, "Bi 6s": 4, "the rest": 22}, "states_at_the_fermi_level_per_eV_per_atom_of_its_element": {"Sr 4d": 0.008, "Ag 4d": 0.002, "Bi 6s": 0.001, "Bi 6p": 0.013}}, "ground_state": {"method": "r²SCAN+rVV10", "program": "our DFT code", "energy_above_hull_meV_per_atom": 0, "magnetic_order": "none"}, "notes_on_the_results": {"notes": ["Within 1.5 eV of the Fermi level the density of states, per eV and atom and averaged over about 0.1 eV, is highest (1.14) at −1.45 eV. It stays above half of that from −2.58 to −1.27 eV. Within 1.5 eV of the Fermi level it is lowest (0.005) at −0.05 eV.", "The remaining notes are on the crystal's structure and ground state.", "The ground state's bands, in r²SCAN+rVV10, touch or overlap only slightly, and that functional can close a real gap."]}, "run_times": {"this_property": ["Our DFT code, r²SCAN+rVV10 single point with density of states, 2 runs (6 atoms, 324 k-points, 2,048-point k-mesh for the density of states): 10 to 16 s each on 16 vCPUs (AMD EPYC).", "Of these, the runs added for the analysis of the shells used 2.7 vCPU-minutes.", "Of these, the runs added for the analysis of the Fermi level used 4.3 vCPU-minutes."]}}